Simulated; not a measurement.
{"formula": "Rh2RuO6", "space_group": "P4_2/mnm", "property": "magnetic moments under pressure", "method": {"name": "r²SCAN, from cells of slightly less and more volume with the shape and atoms relaxed, at 0 K", "program": "dft", "known_error": "In our tests of r²SCAN on three strongly magnetic metals, the net moment's fall with pressure was within 12% of the measured one in two of them, but three times too small in YFe₂, and in 29 crystals whose d ln m/d ln V was 1 or more, another meta-GGA found no magnetic order in half, and typically differed by a factor of two in the rest."}, "notes": ["The remaining notes are on the crystal's structure and ground state.", "Without a U, r²SCAN can turn an insulating oxide or halide with moments into a metal.", "r²SCAN can give a metal moments that are too large, or that the real one lacks, and can choose the wrong order."], "caution": "The crystal's structure or ground state is in some doubt; see the notes after the results.", "values": {"log_moment_slope_with_log_volume": 11.5, "hydrostatic_bulk_modulus_GPa": 263}, "structure": {"cell": {"a": 4.487, "c": 9.278}, "sites": [["Rh", "4e", 0, 0, 0.333], ["Ru", "2a", 0, 0, 0], ["O", "4f", 0.3015, 0.3015, 0], ["O", "8j", 0.3088, 0.3088, 0.3352]], "relaxed_in": "r²SCAN", "starting_structure": "a guess, made by putting other elements into another crystal's structure, and relaxing or resizing it with learned potentials"}, "ground_state": {"method": "r²SCAN", "program": "dft", "energy_above_hull_meV_per_atom": 0, "magnetic_order": "ferrimagnetic", "kind_of_order_is_decided_in_this_method": false}, "notes_on_the_results": {"notes": ["With 2% less and more volume (steps of 0.02 in ln V), and the shape and atoms relaxed, in the same magnetic order, the pressure changes by +5.53 and −5.01 GPa, which is a bulk modulus of 263 GPa. Each 1% of volume changes a by 0.41% and c by 0.19%.", "The integral of the spin density's size, which is 0.09 μB per atom, changes by −23.83% when squeezed and by +22.17% when stretched, so d ln m/d ln V is 11.50. The net moment changes by −0.003 and −0.019 μB per formula unit.", "The remaining notes are on the crystal's structure and ground state.", "The magnetic order is undecided, since the lowest states are too close to rank with confidence."]}, "run_times": {"this_property": ["r²SCAN relaxation in a fixed cell, 5 runs (18 atoms, 486 k-points, spin-polarised): from 27 s (3 steps) to 1.7 min (2 steps) on 16 vCPUs, summing to 4.0 min."]}}